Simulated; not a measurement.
{"formula": "Y2ZrZn", "space_group": "P4/mmm", "property": "magnetic ordering temperature, exchange couplings and magnons", "method": {"name": "r²SCAN linear response, with a classical Monte Carlo", "program": "The DFT code and UppASD 6.0.2"}, "notes": ["The spins are turned slightly, with all the electrons free to relax, and the energy is mapped on E = −Σ J e·e over pairs of unit vectors, so a positive J favours parallel spins.", "The Curie–Weiss temperature is much rougher than an ordering temperature, and can have the wrong sign where couplings compete.", "A coupling's neighbours are the number of such pairs that an atom of its first site has, on average.", "The remaining notes are on the crystal's structure and ground state.", "r²SCAN can give a metal moments that are too large, or that the real one lacks, and can choose the wrong order."], "caution": "Some of these results are doubtful; see the notes after them.", "values": {"neel_temperature_K": 279, "mean_field_temperature_K": 401, "curie_weiss_temperature_K": -349, "model_keeps_the_order": true, "magnon_bandwidth_meV": 260, "fastest_magnon_speed_km_per_s": 110, "mean_spins_with_what_they_induce_μB": {"Zr": 0.95}, "chief_couplings": [{"pair": "Zr–Zr", "distance_Å": 3.46, "neighbours": 4, "spins": "opposed", "J_meV": -22.5}, {"pair": "Zr–Zr", "distance_Å": 4.9, "neighbours": 4, "spins": "parallel", "J_meV": -2.6}, {"pair": "Zr–Zr", "distance_Å": 6.93, "neighbours": 4, "spins": "parallel", "J_meV": 3.6}, {"pair": "Zr–Zr", "distance_Å": 9.11, "neighbours": 8, "spins": "opposed", "J_meV": -0.32}, {"pair": "Zr–Zr", "distance_Å": 10.39, "neighbours": 4, "spins": "opposed", "J_meV": -1.5}]}, "structure": {"cell": {"a": 3.463, "c": 8.43}, "sites": [["Y", "2g", 0, 0, 0.2765], ["Zr", "1c", 0.5, 0.5, 0], ["Zn", "1d", 0.5, 0.5, 0.5]], "relaxed_in": "r²SCAN", "starting_structure": "a calculated one from the Alexandria database"}, "ground_state": {"method": "r²SCAN", "program": "dft", "energy_above_hull_meV_per_atom": 88, "magnetic_order": "antiferromagnetic"}, "notes_on_the_results": {"notes": ["The state that began with all its spins parallel has lost its moments, and lies 27 meV per spin above this order in r²SCAN, which is far less than parallel spins do in the model. So its spins don't follow the model, and none of these values can be relied on.", "In this calculation it is a metal.", "All of one atom's couplings add up to: Zr +104 meV. In such a sum each counts as positive where it favours this order. The model fades them out between 12 and 24 Å, and each sum is of the faded ones, though the chief couplings are given whole. In the model, parallel spins lie 97 meV per spin above this order, with the structure held.", "In the model this order is stable against every small turn, so no spiral, canting or other order lies lower.", "Moments this small change their size as they turn, which the model leaves out, so the temperatures may be wrong by a factor of two or more.", "The magnons are from linear spin-wave theory without anisotropy. The long waves' speed in the slowest direction couldn't be settled. The higher magnons would be broadened by the electrons' spin flips. The model holds these small moments at a fixed size, so its magnons may be far off.", "The response is on a k-mesh of 432 points, with a smearing of 0.1 eV.", "A metal's distant couplings converge slowly. In our test on 142 metals of up to 16 atoms, by the force theorem, a k-mesh 1.5 times as fine, with the couplings faded out by 36 Å, changed the mean-field temperature by a median 1%. It changed those stiffnesses and magnon speeds that we would give as values by a median 3%, and one in ten by over 14%, and it reversed the order's stability against small turns in 9 of the metals."]}, "run_times": {"this_property": ["r²SCAN single point (8 atoms, 72 k-points, spin-polarised, light settings): 12 s on 4 vCPUs (AMD EPYC).", "r²SCAN single point with exchange couplings (8 atoms, 432 k-points, spin-polarised): 9.3 min on 8 vCPUs (Intel Xeon).", "UppASD, classical Heisenberg Monte Carlo temperature scan with the model's ground state and spin waves (2 spins and 556 couplings per cell, supercells of some thousands of spins): 4.2 min on 2 vCPUs (Intel Xeon).", "Together these used 83 vCPU-minutes."]}}